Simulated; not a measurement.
{"material": "amorphous SiO₂/largely crystalline HfO₂ with an oxide layer of 75% B and 25% Ag", "family": "dipole layers between amorphous silica and largely crystalline hafnia", "design": {"dopant": "Ag", "codopant": "B", "share": 75}, "added_cations_1e14_per_cm2": {"Ag": 1.81, "B": 5.44}, "method": "Learned potentials made this structure. NEP89 quenched the two films, and PET-MAD relaxed them, and then, with every mass set to 25 u, melted the middle of the stack at 5000 K, held it at 3200 K for 4.5 ps, cooled it to 1400 K in 9 ps and then to 100 K, and relaxed it. r²SCAN at 500 eV (PAW, Γ point, dipole correction) then relaxed it for up to 12 steps, towards 0.12 eV/Å. Atoms tagged 0 stayed where the potentials put them, and those tagged 2 moved as one body. The undoped stacks' and crystalline oxides' values were calculated beforehand in the DFT code, with the same PAW files. A threshold shift is the vacuum step of a blank, which is the same stack with a layer of HfO₂, less this stack's.", "check_against_measurements": "This method missed its check: for six elements, differences between mean shifts were 0.32 V off, where 0.25 was allowed and predicting no change gives 0.44. That supports a large change's direction, and not its size. The other quantities are unchecked. No measured shift was compared for Ag. No measured shift was compared for B.", "limits": "There is no silicon channel, gate metal or fixed charge, and the layer was put at the interface by hand. The potentials have no explicit long-range electrostatics. PET-MAD's energies favour large dipoles more than r²SCAN's do, so it probably exaggerates differences between layers. The slab's free faces can set its gap. The melt's height is fixed by an assumed volume for each oxide, which the added thickness mostly repeats.", "note": "This is one small glass. Its step scatters from glass to glass by 0.6 to 1.2 V, depending on the layer, so only the mean of many is a prediction. A state's shares are as the DFT code divides it among the atoms, and another division would give other shares.", "zero_of_the_shifts": "The blank only adds HfO₂ to HfO₂, which should shift nothing, yet its vacuum step lies 0.26 ± 0.05 V from that of the stack with no layer, for an unknown cause. So the zero of these shifts is unsure by about that much, and those from the blank were mostly more negative than the measured ones.", "threshold_shift_of_all_cells_V": {"mean": -0.613, "standard_error": 0.095, "cells": 127, "mean_from_the_stack_with_no_layer": -0.352}, "r2SCAN": {"vacuum_step_hafnia_less_silica_eV": -0.599, "slab_gap_eV": 2.534, "highest_filled_state_shares": {"O": 0.52, "Si": 0.0, "Hf": 0.01, "B": 0.02, "Ag": 0.45}, "lowest_empty_state_shares": {"O": 0.45, "Si": 0.0, "Hf": 0.55, "B": 0.0, "Ag": 0.01}, "threshold_shift_V": -1.223, "largest_force_left_eV_per_angstrom": 1.217, "dopants": {"Ag": {"effective_coordination_number": 3.43, "oxygen_bond_angstrom": 2.347, "share_of_its_oxygens_on_Si": 0.0, "share_of_its_oxygens_on_Hf": 0.86}, "B": {"effective_coordination_number": 2.95, "oxygen_bond_angstrom": 1.371, "share_of_its_oxygens_on_Si": 0.0, "share_of_its_oxygens_on_Hf": 0.73}}, "Si_O_Si_bridges": 47, "oxygens_on_one_Si": 2, "O_O_bonds": 0}, "structure_from_the_learned_potentials": {"cell_angstrom": [10.5, 10.5, 29.0], "elements": "O O Si O O O O O O Si Si Si Si O O Si O Si O O O Si Si O O Si O O Si O O O O Si O Si Si O O Si O O O O O O O O Si O O O Si O O O O Si Si Si Si O Si Si O O O O O Si O O Hf O O Hf O Hf Hf O O O Hf Hf O O Hf O Hf O Hf O O O Hf O Hf O O O O O Hf O O O O O O O O O O O O O O O O Hf O O Hf Hf O O O Hf O O Hf Hf O O O Hf O O Hf Hf O Hf Hf Hf B B O B O Ag O O O O O B B O O Ag O B", "tags": "110010010100100011101110111010101001111001101001011001010110000100111010212121212121211122222212111112212222111211112111111211222211222212212122111111111111111111", "positions_angstrom": [[0.265, 2.917, 12.926], [4.364, 8.605, 10.057], [0.344, 5.976, 6.385], [9.718, 9.804, 5.574], [4.418, 2.809, 10.759], [4.152, 6.838, 8.072], [7.251, 0.693, 5.458], [9.68, 4.942, 11.686], [0.529, 8.757, 7.692], [6.98, 10.036, 11.52], [0.458, 9.596, 9.064], [3.5, 6.407, 6.645], [5.618, 5.735, 11.741], [6.832, 5.11, 6.935], [0.654, 3.058, 8.117], [5.507, 4.121, 6.803], [6.872, 10.215, 9.928], [9.458, 8.611, 11.299], [8.037, 5.41, 9.405], [6.113, 8.684, 8.077], [1.43, 2.494, 10.559], [5.49, 3.608, 9.849], [8.537, 5.801, 10.898], [4.323, 5.068, 6.188], [0.234, 8.798, 12.285], [1.606, 9.548, 11.784], [5.047, 4.536, 12.696], [5.189, 3.599, 8.311], [0.38, 2.092, 9.403], [5.562, 2.706, 5.931], [7.236, 5.901, 11.889], [8.28, 10.356, 7.661], [7.665, 0.928, 11.896], [6.818, 10.139, 8.344], [4.544, 0.043, 5.541], [1.497, 2.202, 12.162], [4.373, 3.034, 12.368], [5.548, 9.652, 12.134], [9.605, 9.508, 9.963], [5.759, 1.071, 6.095], [3.595, 9.379, 7.692], [4.853, 7.086, 12.071], [6.92, 2.896, 10.145], [9.48, 6.137, 7.315], [2.84, 2.84, 12.801], [8.721, 3.647, 7.665], [3.735, 7.748, 5.683], [1.631, 9.294, 10.161], [0.486, 8.895, 6.058], [9.412, 2.15, 10.174], [9.344, 7.152, 10.696], [1.92, 6.02, 6.863], [4.563, 8.34, 8.496], [8.148, 3.178, 12.418], [1.916, 9.595, 5.613], [5.392, 5.181, 10.248], [0.292, 7.362, 5.489], [4.424, 8.579, 11.66], [8.061, 2.233, 11.052], [8.717, 0.44, 6.19], [3.476, 9.358, 6.064], [0.119, 4.393, 5.906], [10.071, 3.192, 6.9], [9.534, 3.941, 12.961], [9.642, 1.796, 6.188], [0.574, 0.648, 8.688], [2.994, 8.929, 12.326], [1.48, 0.585, 12.272], [5.42, 2.153, 13.187], [8.234, 5.179, 7.802], [8.065, 8.943, 12.057], [5.866, 0.78, 7.691], [6.6, 5.852, 22.016], [0.117, 4.732, 17.241], [4.851, 6.966, 21.724], [4.826, 6.779, 19.289], [6.599, 4.479, 23.488], [9.096, 5.626, 16.231], [1.353, 3.189, 23.116], [8.536, 6.458, 18.116], [3.102, 4.48, 23.486], [6.468, 0.582, 19.894], [8.352, 8.439, 23.111], [4.198, 3.128, 19.765], [1.354, 9.694, 21.529], [1.05, 2.892, 19.194], [8.223, 0.765, 18.964], [10.052, 8.072, 20.131], [3.1, 5.852, 22.013], [3.101, 9.729, 23.488], [10.101, 0.606, 22.012], [10.101, 4.482, 23.488], [3.101, 2.039, 23.542], [6.601, 7.288, 23.54], [1.34, 8.547, 19.55], [1.353, 4.443, 21.532], [6.796, 3.202, 14.158], [3.258, 5.286, 19.835], [0.912, 1.452, 15.525], [3.118, 7.583, 15.799], [3.485, 8.367, 19.538], [8.349, 4.444, 21.533], [8.352, 3.188, 23.115], [7.522, 6.757, 15.375], [10.101, 2.04, 23.54], [3.1, 7.288, 23.538], [4.851, 1.717, 21.725], [10.101, 7.291, 23.539], [8.522, 9.457, 18.379], [2.957, 0.285, 15.639], [6.096, 8.382, 19.282], [8.35, 9.693, 21.528], [10.204, 0.899, 19.823], [10.273, 7.124, 15.73], [6.108, 4.855, 15.175], [3.537, 1.097, 19.861], [8.351, 6.968, 21.724], [5.948, 2.418, 15.94], [1.227, 9.478, 17.892], [5.623, 4.107, 17.157], [9.126, 2.762, 19.091], [6.706, 5.965, 19.946], [1.132, 4.96, 18.897], [6.601, 0.603, 22.015], [9.998, 5.344, 19.922], [0.95, 9.58, 15.127], [10.1, 9.732, 23.481], [1.352, 8.439, 23.112], [4.851, 9.69, 21.53], [1.353, 1.72, 21.725], [8.209, 7.885, 19.443], [8.173, 4.625, 19.185], [4.852, 4.441, 21.53], [6.602, 2.038, 23.541], [6.602, 9.73, 23.486], [4.852, 8.436, 23.114], [6.043, 3.484, 19.137], [8.351, 1.719, 21.724], [3.101, 0.603, 22.016], [1.339, 8.08, 16.461], [1.351, 6.968, 21.723], [4.767, 10.011, 19.283], [10.1, 5.854, 22.016], [4.852, 3.188, 23.114], [7.149, 1.677, 16.058], [1.541, 0.294, 15.417], [7.539, 1.174, 17.214], [6.3, 6.283, 15.137], [7.863, 1.704, 14.898], [9.117, 8.981, 14.788], [4.496, 10.329, 17.388], [1.47, 6.918, 18.318], [8.979, 4.445, 14.38], [3.794, 3.405, 17.866], [7.676, 4.289, 17.251], [4.044, 10.13, 16.118], [4.346, 7.922, 15.319], [5.075, 5.977, 17.568], [4.753, 9.232, 15.327], [2.227, 2.545, 16.706], [5.179, 6.97, 14.804], [10.406, 2.224, 19.385]]}, "structure_after_r2SCAN": {"cell_angstrom": [10.5, 10.5, 29.0], "elements": "O O Si O O O O O O Si Si Si Si O O Si O Si O O O Si Si O O Si O O Si O O O O Si O Si Si O O Si O O O O O O O O Si O O O Si O O O O Si Si Si Si O Si Si O O O O O Si O O Hf O O Hf O Hf Hf O O O Hf Hf O O Hf O Hf O Hf O O O Hf O Hf O O O O O Hf O O O O O O O O O O O O O O O O Hf O O Hf Hf O O O Hf O O Hf Hf O O O Hf O O Hf Hf O Hf Hf Hf B B O B O Ag O O O O O B B O O Ag O B", "tags": "110010010100100011101110111010101001111001101001011001010110000100111010212121212121211122222212111112212222111211112111111211222211222212212122111111111111111111", "positions_angstrom": [[0.417, 2.807, 12.872], [4.388, 8.544, 10.06], [0.344, 5.976, 6.385], [9.718, 9.804, 5.574], [4.616, 2.725, 10.821], [4.152, 6.838, 8.072], [7.251, 0.693, 5.458], [9.786, 4.865, 11.679], [0.529, 8.757, 7.692], [6.975, 10.008, 11.499], [0.458, 9.596, 9.064], [3.5, 6.407, 6.645], [5.734, 5.678, 11.797], [6.832, 5.11, 6.935], [0.654, 3.058, 8.117], [5.507, 4.121, 6.803], [6.84, 10.261, 9.914], [9.481, 8.592, 11.308], [8.116, 5.414, 9.411], [6.113, 8.684, 8.077], [1.554, 2.466, 10.518], [5.582, 3.584, 9.85], [8.647, 5.763, 10.917], [4.323, 5.068, 6.188], [0.246, 8.846, 12.29], [1.656, 9.481, 11.768], [5.124, 4.497, 12.725], [5.189, 3.599, 8.311], [0.448, 2.086, 9.411], [5.562, 2.706, 5.931], [7.357, 5.834, 11.914], [8.28, 10.356, 7.661], [7.664, 0.903, 11.882], [6.818, 10.139, 8.344], [4.544, 0.043, 5.541], [1.679, 2.136, 12.125], [4.559, 2.976, 12.439], [5.535, 9.655, 12.113], [9.603, 9.47, 9.945], [5.759, 1.071, 6.095], [3.595, 9.379, 7.692], [4.988, 7.054, 12.089], [7.047, 2.904, 10.089], [9.48, 6.137, 7.315], [2.997, 2.786, 12.784], [8.721, 3.647, 7.665], [3.735, 7.748, 5.683], [1.644, 9.261, 10.132], [0.486, 8.895, 6.058], [9.5, 2.099, 10.196], [9.473, 7.107, 10.742], [1.92, 6.02, 6.863], [4.563, 8.34, 8.496], [8.296, 3.079, 12.42], [1.916, 9.595, 5.613], [5.496, 5.146, 10.283], [0.292, 7.362, 5.489], [4.47, 8.511, 11.664], [8.13, 2.185, 11.026], [8.717, 0.44, 6.19], [3.476, 9.358, 6.064], [0.119, 4.393, 5.906], [10.071, 3.192, 6.9], [9.699, 3.835, 12.934], [9.642, 1.796, 6.188], [0.574, 0.648, 8.688], [3.011, 8.776, 12.291], [1.667, 0.531, 12.216], [5.579, 2.073, 13.278], [8.234, 5.179, 7.802], [8.028, 8.874, 11.945], [5.866, 0.78, 7.691], [7.151, 5.322, 22.125], [0.47, 4.247, 17.408], [5.402, 6.436, 21.834], [5.363, 6.275, 19.415], [7.15, 3.949, 23.597], [9.505, 5.295, 16.343], [1.904, 2.659, 23.225], [9.061, 6.058, 18.259], [3.653, 3.95, 23.596], [7.022, 0.088, 19.994], [8.903, 7.909, 23.221], [4.718, 2.616, 19.91], [1.905, 9.164, 21.638], [1.608, 2.431, 19.292], [8.767, 0.332, 19.084], [10.615, 7.6, 20.262], [3.651, 5.322, 22.122], [3.652, 9.199, 23.597], [10.652, 0.076, 22.121], [10.652, 3.952, 23.598], [3.653, 1.509, 23.652], [7.153, 6.759, 23.65], [1.872, 8.082, 19.609], [1.904, 3.913, 21.641], [7.162, 2.771, 14.249], [3.81, 4.839, 19.958], [1.755, 1.117, 15.304], [3.634, 7.086, 15.984], [4.023, 7.888, 19.609], [8.901, 3.914, 21.642], [8.903, 2.658, 23.225], [7.822, 6.243, 15.672], [10.652, 1.511, 23.649], [3.652, 6.758, 23.648], [5.402, 1.187, 21.834], [10.652, 6.762, 23.649], [9.047, 9.022, 18.537], [3.766, -0.06, 15.66], [6.642, 7.876, 19.452], [8.901, 9.163, 21.637], [10.758, 0.439, 19.932], [10.777, 6.663, 15.81], [6.452, 4.327, 15.281], [4.088, 0.564, 19.965], [8.902, 6.438, 21.833], [6.489, 1.897, 16.093], [1.641, 9.043, 17.976], [6.116, 3.597, 17.315], [9.687, 2.3, 19.205], [7.232, 5.413, 20.056], [1.636, 4.511, 18.933], [7.152, 0.073, 22.124], [10.568, 4.89, 20.038], [1.723, 9.201, 15.232], [10.652, 9.202, 23.591], [1.904, 7.909, 23.221], [5.402, 9.16, 21.64], [1.904, 1.19, 21.834], [8.755, 7.461, 19.613], [8.767, 4.181, 19.268], [5.403, 3.911, 21.639], [7.153, 1.509, 23.65], [7.153, 9.2, 23.596], [5.403, 7.906, 23.223], [6.542, 2.904, 19.253], [8.902, 1.19, 21.833], [3.652, 0.073, 22.125], [1.819, 7.672, 16.495], [1.902, 6.439, 21.832], [5.324, 9.497, 19.38], [10.651, 5.324, 22.125], [5.403, 2.658, 23.223], [7.734, 1.251, 16.14], [2.404, -0.081, 15.371], [8.286, 0.744, 17.239], [6.65, 5.761, 15.283], [8.359, 1.32, 14.917], [10.153, 10.196, 16.082], [5.174, 9.802, 17.464], [1.972, 6.473, 18.363], [9.222, 4.197, 14.421], [4.287, 2.961, 18.033], [8.153, 3.838, 17.391], [4.738, 9.652, 16.183], [4.821, 7.397, 15.412], [5.609, 5.479, 17.695], [5.315, 8.67, 15.405], [2.776, 2.294, 16.717], [5.564, 6.421, 14.804], [10.968, 1.766, 19.489]]}, "run_times": ["melt and quench of 2 cells with the learned potential PET-MAD, 64 runs (162 atoms): 2,825 to 5,617 s each on 4 vCPUs (AMD EPYC, Intel Xeon).", "r²SCAN relaxation, 127 runs (162 atoms): 125 to 1,172 s each on 16 vCPUs (AMD EPYC, Intel Xeon).", "HSE06 single point, 4 runs (162 atoms): 470 to 717 s each on 16 vCPUs (AMD EPYC, Intel Xeon)."]}